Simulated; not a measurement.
{"formula": "Nb2Te9", "space_group": "P-1", "property": "refractive index and optical absorption", "method": {"name": "r²SCAN+rVV10 by independent particles, moved to HSE06's gap, without excitons, local fields, phonons or spin–orbit coupling", "program": "dft", "known_error": "In our tests on 54 crystals with direct gaps over 1.2 eV, it missed the refractive index measured below the gap by 3% on average, while Abbe numbers were about a quarter too high, and absorption near the edge was often only half the measured."}, "notes": ["Local fields would lower the index and the absorption most for light polarised perpendicular to its chains. If p, d or f levels of Te form a band edge, spin–orbit coupling mixes them, which can brighten a weak or forbidden transition, though not one that parity forbids, and can shrink the spread between polarisations.", "Coordinates of k are in the reciprocal axes of the conventional cell.", "The remaining notes are on the crystal's structure and ground state.", "Without spin–orbit coupling, a narrow gap in r²SCAN+rVV10 of a compound of Sb, Te, Hg or Tl can be too wide as well as too narrow."], "values": {"refractive_index_at_long_wavelengths": 3.71, "electronic_permittivity": 13.7, "refractive_index_at_589_nm": 3.63, "refractive_index_at_589_nm_by_polarisation": {"at 21° from a": 3.74, "nearly perpendicular to the ac plane": 3.63, "at 25° from c": 3.77}, "birefringence_at_long_wavelengths": 0.942, "birefringence_at_589_nm": 0.141, "abbe_number": null, "onset_of_direct_absorption_at_1_per_μm_eV": 1.04, "onset_above_band_gap_eV": 0.1, "onset_of_direct_absorption_at_10_per_μm_eV": 1.41, "direct_absorption_at_589_nm_per_μm": 29, "efficiency_of_an_ideal_solar_cell_0.5_μm_thick_by_direct_absorption_percent": 27.6}, "structure": {"cell": {"a": 9.001, "b": 8.99, "c": 9.113, "alpha": 99.9, "beta": 94.48, "gamma": 92.22}, "sites": [["Nb", "2i", 0.0796, 0.1341, 0.1021], ["Nb", "2i", 0.4158, 0.4022, 0.3665], ["Te", "2i", 0.0616, 0.5932, 0.7794], ["Te", "2i", 0.076, 0.8349, 0.1736], ["Te", "2i", 0.1202, 0.2803, 0.4201], ["Te", "2i", 0.1773, 0.0157, 0.815], ["Te", "2i", 0.2347, 0.4225, 0.0908], ["Te", "2i", 0.3058, 0.6798, 0.5111], ["Te", "2i", 0.3909, 0.0866, 0.203], ["Te", "2i", 0.4565, 0.3074, 0.6518], ["Te", "2i", 0.4606, 0.6914, 0.9144]], "relaxed_in": "r²SCAN+rVV10", "starting_structure": "a guess, made by putting other elements into another crystal's structure, and relaxing or resizing it with learned potentials"}, "ground_state": {"method": "r²SCAN+rVV10", "program": "dft", "energy_above_hull_meV_per_atom": 19, "magnetic_order": "none"}, "notes_on_the_results": {"notes": ["Every transition is moved up by 0.42 eV, which makes the least direct gap 1.02 eV, as in HSE06. The band gap in HSE06 is 0.94 eV, and without phonons nothing is absorbed between the two.", "The transition across r²SCAN+rVV10's least direct gap, at a point near k = (0.43, 0.4, −0.48), is weak: its Kane energy 2|p|²/m is 0.04 eV, as a mean over polarisations. The first transition at that point whose mean Kane energy is 1 eV or more lies 0.57 eV higher.", "Some polarisation reaches 1 per μm at 1.02 eV, and at 1.14 eV all of them do, a spread of 0.12 eV. The first polarisation lies at 24° from a and the last at 28° from c, 78° apart.", "Up to 8 eV, the mean ε₂, smoothed, has peaks of 13 at 1.7 eV, 14 at 3.1 eV and 13 at 4.4 eV.", "Light of 589 nm lies above the direct gap, so the index there is the real part of a complex one, which we haven't tested and which can change fast with the wavelength. The mean index doesn't rise from 656 nm to 486, where it is 3.56 and 3.52, so it has no Abbe number.", "Sunlight (AM1.5G) offers 51.3 mA/cm² above the band gap of 0.94 eV, of which a film 500 nm thick on a mirror, with no reflection at its front, absorbs 46.0 by direct transitions. With only the radiative loss of a perfect absorber with that gap, a film's efficiency would be 27.6%.", "The onsets share the error of HSE06's gap. In our tests on 27 semiconductors to which it gave under 1 eV, HSE06 missed the measured gap by 0.2 eV on average."]}, "run_times": {"this_property": ["HSE06 single point with band energies (22 atoms, 12 k-points, bands at 9 k-points): 85 s on 32 vCPUs (AMD EPYC).", "HSE06 single point (22 atoms, 12 k-points): 2.7 min on 32 vCPUs (AMD EPYC).", "r²SCAN+rVV10 single point with independent-particle optics, 2 runs (22 atoms, 48 k-points): 76 s (1 k-point for the optics, 56 empty bands) and 43 min (144 empty bands) on 16 vCPUs (AMD EPYC).", "Together these used 14 vCPU-hours."]}}